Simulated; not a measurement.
{"formula": "Zr4MoAl3", "space_group": "P4/mmm", "property": "optical response and colour of a metal", "method": {"name": "r²SCAN", "program": "dft", "known_error": "In our tests on 21 metals, its reflectance near 633 nm missed the measured one by 4 percentage points in the median, but by 19 to 28 in copper, TiN and AuAl₂, and in an earlier test by 38 in VN."}, "notes": ["The spectrum is that of independent particles, without local fields or spin–orbit coupling. The free electrons' damping isn't calculated, but taken as 0.1 eV. The transitions between bands are smeared by 0.1 eV, and their lifetimes, which would smooth peaks and dips, are left out.", "A reflectance is a flat surface's at normal incidence, and the colour is that of its mirror reflection in daylight. They and ε are means over polarisations. The film is free-standing and has that mean ε, and the sunlight is AM1.5G. The sphere is far smaller than the wavelength, and a value for a range is a mean over photon energy.", "The lowest plasmon is taken as the first energy at which ε₁ rises through zero with an ε₂ under 2, or under 5 if that zero is sharp. The strongest peak of energy loss can lie far higher. Over 8 eV ε₁ often grazes zero, so the plasmon can be many eV wide, and another zero could have counted. Its energy hasn't been tested against measurement."], "structure": {"cell": {"a": 3.493, "c": 12.553}, "sites": [["Zr", "2g", 0, 0, 0.1214], ["Zr", "2g", 0, 0, 0.377], ["Mo", "1c", 0.5, 0.5, 0], ["Al", "1d", 0.5, 0.5, 0.5], ["Al", "2h", 0.5, 0.5, 0.2477]], "relaxed_in": "r²SCAN", "starting_structure": "a calculated one from the Alexandria database"}, "values": {"unscreened_plasma_energy_of_free_electrons_eV": 2.24, "least_unscreened_plasma_energy_over_polarisations_eV": 1.52, "polarisation_of_plasmon_and_onset": "across c", "lowest_plasmon_eV": 16.24, "interband_onset_eV": null, "reflectance_percent": {"450 nm": 55, "550 nm": 58, "633 nm": 55, "650 nm": 55}, "permittivity_at_633_nm": {"ε1": 5.5, "ε2": 26}, "interband_ε2": {"0.5 eV": 51, "0.75 eV": 52, "1 eV": 43, "1.25 eV": 36, "1.5 eV": 34, "2 eV": 26, "3 eV": 20, "5 eV": 7.1}, "colour_CIELAB": {"L*": 80, "a*": -3, "b*": 2, "C*": 3}, "sunlight_absorbed_by_an_opaque_piece_percent": 41, "daylight_through_a_10_nm_film_percent": 16, "width_of_hyperbolic_range_eV": 0.0, "absorption_of_a_small_sphere_in_water_um2_per_um3": {"400 to 700 nm": 11, "700 to 1350 nm": 3.7}, "mean_interband_ε2_from_800_to_2500_nm": 43}, "ground_state": {"method": "r²SCAN", "program": "dft", "energy_above_hull_meV_per_atom": 111, "magnetic_order": "none"}, "notes_on_the_results": {"notes": ["The free electrons' plasma energy is 2.24 eV (2.5 across c and 1.5 along c). The plasmon is given for light polarised across c, where the crystal conducts best. That polarisation's ε₁ first rises through zero at 0.45 eV, but with an ε₂ of 49 that is too damped to count as a plasmon. The lowest zero that is sharp, or has little loss, is the plasmon at 16.24 eV.", "For light polarised across c, the ε₂ of the transitions between bands is already over 1 at 0.3 eV, the lowest energy that is looked at, so no onset is given. A clear window, in which it stays under 1 just above the plasmon, is looked for only where the plasmon lies under 5 eV.", "The absorption of a small sphere of it in water has no strong, clear peak between 0.5 and 5 eV, but rises to 75 μm² per μm³ by 5 eV. The sphere's plasmon needs ε₁ near −3.5 and a small ε₂.", "From 0.90 eV to 1.31 eV, ε₁ is negative for one polarisation and positive for another, and that is the widest of several such stretches. But to count as hyperbolic it has to be larger in size than ε₂ in both, and no such range is 0.05 eV wide. Within that stretch it comes nearest at 1.04 eV, where ε is 23 + 36i across c and −13 + 52i along c."]}, "run_times": {"this_property": ["r²SCAN single point with independent-particle optics (8 atoms, 392 k-points, 106 bands, k·p interpolation between the k-points): 70 s on 4 vCPUs (Intel Xeon)."]}}